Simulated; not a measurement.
{"formula": "BaZnGe", "space_group": "P-6m2", "property": "band gap", "method": {"name": "HSE06, without phonons or spin–orbit coupling", "program": "dft", "known_error": "In our tests HSE06 closed several narrow gaps, of up to 0.3 eV, and an optical one of 0.75 eV. A zero can also be false where the real crystal has a lower symmetry."}, "values": {"band_gap_eV": 0.0}, "structure": {"cell": {"a": 4.4, "c": 4.919}, "sites": [["Ba", "1a", 0, 0, 0], ["Zn", "1d", "1/3", "2/3", 0.5], ["Ge", "1f", "2/3", "1/3", 0.5]], "relaxed_in": "r²SCAN", "starting_structure": "a calculated one from the Alexandria database"}, "ground_state": {"method": "r²SCAN", "program": "dft", "energy_above_hull_meV_per_atom": 5, "band_gap_eV": 0.0, "magnetic_order": "none"}, "notes_on_the_results": {"notes": ["The valence and conduction bands overlap, by at least 0.16 eV.", "The remaining notes are on the crystal's structure and ground state.", "The crystal lies 5 meV per atom above another structure of this formula, a measured one (COD 1527801) in space group P6_3/mmc."]}, "run_times": {"this_property": ["HSE06 single point with band energies (3 atoms, 6×6×6 k-mesh, bands at 1 k-point): 12 s on 16 vCPUs (AMD EPYC)."]}}